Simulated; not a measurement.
{"formula": "Mn22GeC6", "space_group": "P-1", "property": "plasma frequency and Fermi velocity", "method": {"name": "r²SCAN", "program": "The DFT code and BoltzTraP2 26.3.1", "known_error": "In our tests on 28 metals, its plasma frequencies missed the measured ones by 13% in the median and were mostly too high, most of all in the magnets Fe and FeSn, at 1.7 and 2.6 times the measured."}, "notes": ["BoltzTraP2 interpolated the bands from 868 irreducible k-points. The sums over the Fermi surface are at 300 K, without spin–orbit coupling. The plasma frequency is Drude's, unscreened. All electrons are taken to have one mean free path λ, which isn't calculated. Correlations that make electrons heavier are left out.", "These are the figures of the magnetic order that is given, and can change much with that order.", "The remaining notes are on the crystal's structure and ground state.", "A non-collinear magnetic order, of which none was calculated, may be lower.", "r²SCAN can give a metal moments that are too large, or that the real one lacks, and can choose the wrong order.", "r²SCAN's large moments on Mn made several metals' volumes over 5% too large in our tests."], "caution": "The crystal's structure or ground state is in some doubt; see the notes after the results.", "structure": {"cell": {"a": 7.543, "b": 7.571, "c": 7.581, "alpha": 61.14, "beta": 60.37, "gamma": 60.94}, "sites": [["Mn", "2i", 0.0087, 0.9967, 0.3407], ["Mn", "2i", 0.0095, 0.6579, 0.3433], ["Mn", "2i", 0.0151, 0.3389, 0.9837], ["Mn", "2i", 0.15, 0.6202, 0.6188], ["Mn", "2i", 0.2483, 0.2496, 0.2457], ["Mn", "2i", 0.3334, 0.999, 0.6586], ["Mn", "2i", 0.3362, 0.6561, 0.9954], ["Mn", "2i", 0.3522, 0.9869, 0.9977], ["Mn", "2i", 0.3753, 0.3791, 0.3889], ["Mn", "2i", 0.387, 0.8482, 0.3835], ["Mn", "2i", 0.3876, 0.3873, 0.8444], ["Ge", "1a", 0, 0, 0], ["C", "2i", 0.2856, 0.2934, 0.7102], ["C", "2i", 0.287, 0.7111, 0.2924], ["C", "2i", 0.2932, 0.7148, 0.7111]], "relaxed_in": "r²SCAN", "starting_structure": "a calculated one from the Alexandria database"}, "values": {"plasma_frequency_eV": 1.08, "rms_fermi_velocity_1e5_m_per_s": 0.89, "resistivity_times_mean_free_path_1e-16_ohm_m2": 40.1, "lowest_plasma_frequency_eV": 0.9, "highest_plasma_frequency_eV": 1.19, "resistivity_times_mean_free_path_along_best_axis_1e-16_ohm_m2": 33.4, "resistivity_times_mean_free_path_along_worst_axis_1e-16_ohm_m2": 54.8}, "ground_state": {"method": "r²SCAN", "program": "dft", "energy_above_hull_meV_per_atom": 92, "magnetic_order": "antiferromagnetic", "kind_of_order_is_decided_in_this_method": false}, "notes_on_the_results": {"notes": ["The plasma frequency is 1.19 eV at 7° from the normal to the ab plane, 1.12 at 20° from the normal to the bc plane and 0.90 at 9° from b, with a root mean square of 1.08. On their own k-mesh, these sums have 0.61 states per eV and atom at the Fermi level.", "The resistivity times λ is 33.4 × 10⁻¹⁶ Ω m² at 11° from the normal to the ab plane, 37.6 at 16° from the normal to the bc plane and 54.8 at 12° from b, with a harmonic mean of 40.1.", "The remaining notes are on the crystal's structure and ground state.", "The crystal's relaxation began in space group Fm-3m with 29 atoms in the primitive cell, and didn't keep that symmetry.", "The magnetic order is undecided, since the lowest states are too close to rank with confidence."]}, "run_times": {"this_property": ["r²SCAN single point with band energies, 10 runs (29 atoms, 7×7×7 k-mesh, spin-polarised): from 7.2 min (bands at 112 k-points) to 14 min (bands at 289 k-points) on 16 vCPUs (Intel Xeon), summing to 1.8 h.", "BoltzTraP2, band interpolation and Boltzmann transport, 3 runs (29 atoms, 22 bands): from 4 s (112 irreducible k-points) to 11 s (868 irreducible k-points) on 4 vCPUs (AMD EPYC), summing to 20 s.", "Together these used 28 vCPU-hours."]}}